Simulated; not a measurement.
{"formula": "BaLa2Zn3", "space_group": "P4/mmm", "property": "electric field gradients and quadrupole couplings", "method": {"name": "r²SCAN", "program": "dft", "known_error": "In our tests on 74 crystals, 83 quadrupole couplings of various elements lay typically 10% from the measured ones, and within 25% four times in five, though small ones can be far off."}, "notes": ["The gradients are for atoms at rest. Vzz is the tensor's principal value of largest size. A coupling is the size of eQVzz/h, for the isotope's tabulated quadrupole moment Q (Stone, IAEA, INDC(NDS)-0833, 2021). A site's number counts its element's sites in the structure's order."], "caution": "Some of these results are doubtful; see the notes after them.", "values": {"sites": {"Ba": {"Vzz_1e21_V_per_m2": -8.49, "asymmetry": 0.0, "isotope": "137Ba", "quadrupole_coupling_size_MHz": 48.5, "highest_NQR_line_MHz": 24.2}, "La": {"Vzz_1e21_V_per_m2": 5.07, "asymmetry": 0.0, "Vzz_axis": "along c", "isotope": "139La", "quadrupole_coupling_size_MHz": 25.3, "highest_NQR_line_MHz": 5.42}, "Zn1": {"Vzz_1e21_V_per_m2": 0.32, "asymmetry": 0.0, "isotope": "67Zn", "quadrupole_coupling_size_MHz": 0.937, "highest_NQR_line_MHz": 0.281}, "Zn2": {"Vzz_1e21_V_per_m2": -0.55, "asymmetry": 0.0, "isotope": "67Zn", "quadrupole_coupling_size_MHz": 1.61, "highest_NQR_line_MHz": 0.483}}}, "structure": {"cell": {"a": 3.847, "c": 11.596}, "sites": [["Ba", "1a", 0, 0, 0], ["La", "2g", 0, 0, 0.3439], ["Zn", "1d", 0.5, 0.5, 0.5], ["Zn", "2h", 0.5, 0.5, 0.1962]], "relaxed_in": "r²SCAN", "starting_structure": "a calculated one from the Alexandria database"}, "ground_state": {"method": "r²SCAN", "program": "dft", "energy_above_hull_meV_per_atom": 39, "magnetic_order": "none"}, "notes_on_the_results": {"notes": ["At Ba, Zn1 and Zn2, a coarser mesh of k-points may change the gradient by up to a quarter, or by 0.04 × 10²¹ V/m² where it is small."]}, "run_times": {"this_property": ["r²SCAN single point with electric field gradients (6 atoms, 2,250 k-points): 15 s on 16 vCPUs (AMD EPYC).", "r²SCAN single point with electric field gradients (6 atoms, 1,152 k-points): 24 s on 4 vCPUs (AMD EPYC).", "Together these used 5.6 vCPU-minutes."]}}